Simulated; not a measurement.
{"formula": "Ca5Bi3F", "space_group": "I4/mcm", "property": "electric field gradients and quadrupole couplings", "method": {"name": "r²SCAN+rVV10", "program": "dft", "known_error": "In our tests on 74 crystals, 83 quadrupole couplings of various elements lay typically 10% from the measured ones, and within 25% four times in five, though small ones can be far off."}, "notes": ["The gradients are for atoms at rest. Vzz is the tensor's principal value of largest size. A coupling is the size of eQVzz/h, for the isotope's tabulated quadrupole moment Q (Stone, IAEA, INDC(NDS)-0833, 2021, and for Bi arXiv:2503.19488). A site's number counts its element's sites in the structure's order. The gradients are calculated with harder PAW data than usual, which can change the gradients at elements other than Bi by about a tenth.", "Spin–orbit coupling is left out, which can move the gradients at and beside Bi. In our tests it moved some heavy elements' by next to nothing, and Bi's in Bi₂Se₃ by over half.", "The remaining notes are on the crystal's structure and ground state.", "Without spin–orbit coupling, the gap in r²SCAN+rVV10 of a compound of Pb, Bi or Po can be far wider than the real one, as it is in PbTe and Bi₂Te₃.", "With spin–orbit coupling a gap in r²SCAN+rVV10 is usually too narrow, so it needn't be nearer the real one than the gap without."], "values": {"sites": {"Ca1": {"Vzz_1e21_V_per_m2": 1.95, "asymmetry": 0.0, "isotope": "43Ca", "quadrupole_coupling_size_MHz": 1.93, "highest_NQR_line_MHz": 0.413}, "Ca2": {"Vzz_1e21_V_per_m2": -2.56, "asymmetry": 0.13, "isotope": "43Ca", "quadrupole_coupling_size_MHz": 2.52, "highest_NQR_line_MHz": 0.539}, "Bi1": {"Vzz_1e21_V_per_m2": -20.2, "asymmetry": 0.0, "Vzz_axis": "along c (towards a neighbouring Ca)", "isotope": "209Bi", "quadrupole_coupling_size_MHz": 206, "highest_NQR_line_MHz": 34.3}, "Bi2": {"Vzz_1e21_V_per_m2": -11.5, "asymmetry": 0.57, "Vzz_axis": "at right angles to c", "isotope": "209Bi", "quadrupole_coupling_size_MHz": 118, "highest_NQR_line_MHz": 19.1}, "F": {"Vzz_1e21_V_per_m2": 0.36, "asymmetry": 0.0}}}, "structure": {"cell": {"a": 8.601, "c": 13.937}, "sites": [["Ca", "4c", 0, 0, 0], ["Ca", "16l", 0.1466, 0.6466, 0.1421], ["Bi", "4a", 0, 0, 0.25], ["Bi", "8h", 0.3429, 0.8429, 0], ["F", "4b", 0, 0.5, 0.25]], "relaxed_in": "r²SCAN+rVV10", "starting_structure": "a guess, made by putting other elements into another crystal's structure, and relaxing or resizing it with learned potentials"}, "ground_state": {"method": "r²SCAN+rVV10", "program": "dft", "energy_above_hull_meV_per_atom": 0, "magnetic_order": "none"}, "notes_on_the_results": {"notes": ["By Löwdin's projections, Bi1's p orbital along the axis of Vzz holds 1.45 electrons, and the two across it 1.41 each on average; Bi2's p orbital along the axis of Vzz holds 1.39 electrons, and the two across it 1.41 each on average. These counts move charge from anions to cations, so they compare only between sites with like neighbours, and to about 0.03 electron. In our tests an imbalance of under 0.2 electron followed the gradient poorly."]}, "run_times": {"this_property": ["r²SCAN+rVV10 single point with electric field gradients (18 atoms, 75 k-points, 800 eV cutoff): 1.7 min on 4 vCPUs (AMD EPYC).", "r²SCAN+rVV10 single point (18 atoms, 75 k-points): 25 s on 4 vCPUs (AMD EPYC).", "Together these used 8.5 vCPU-minutes."]}}